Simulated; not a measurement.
{"formula": "GaV4Se8", "space_group": "C2", "property": "relaxed structure and ground state", "method": {"name": "r²SCAN0", "program": "dft", "in_general": "The crystal is relaxed with density functional theory in a plane-wave PAW code, using r²SCAN0, a hybrid of r²SCAN with a quarter of exact exchange, with spin. DFT starts from a learned potential's guess (PET-MAD or PET-OMat) where that lies near the starting structure, and from the starting structure too where the guess goes far. A few collinear magnetic orders are tried wherever a moment survives, and the relaxation keeps the starting symmetry unless such an order lowers it. All this is at 0 K, for perfectly ordered crystals, without zero-point energy, spin–orbit coupling, a Hubbard U or long-range dispersion forces. Here r²SCAN relaxes each crystal first and searches its magnetic orders. r²SCAN0 then relaxes it again on a coarser k-mesh, and its energy is corrected to the usual mesh by the change that r²SCAN shows between the two. In HSE06, where we tested it, that leaves an error of about 2 meV per atom in an insulator, and up to 20 in a metal. Where both functionals give a crystal no moments and a gap of over 0.15 eV, and r²SCAN shows that the coarser mesh displaces its structure, that is corrected in the same way."}, "caution": "Some of these results are doubtful; see the notes after them.", "values": {"volume_Å3_per_atom": 21.68, "density_g_per_cm3": 5.33, "formation_energy_eV_per_atom": -1.214, "band_gap_eV": 1.6, "least_direct_gap_eV": 1.8, "magnetic_order": "ferromagnetic", "net_spin_moment_μB_per_formula_unit": 7.0, "largest_atomic_spin_moment_μB": 1.85}, "structure": {"cell": {"a": 10.257, "b": 10.51, "c": 10.455, "beta": 90.35}, "sites": [["Ga", "4c", 0.2491, 0, 0.2508], ["V", "4c", 0.1345, 0.8753, 0.8692], ["V", "4c", 0.1371, 0.3792, 0.368], ["V", "4c", 0.1453, 0.6076, 0.1358], ["V", "4c", 0.1506, 0.1088, 0.6335], ["Se", "4c", 0.1127, 0.1312, 0.3847], ["Se", "4c", 0.1149, 0.6273, 0.8866], ["Se", "4c", 0.119, 0.361, 0.6179], ["Se", "4c", 0.1204, 0.6203, 0.3762], ["Se", "4c", 0.1197, 0.859, 0.1195], ["Se", "4c", 0.1212, 0.878, 0.6295], ["Se", "4c", 0.1216, 0.1173, 0.8712], ["Se", "4c", 0.1247, 0.3738, 0.1296]], "relaxed_in": "r²SCAN0", "starting_structure": "a measured one from the Crystallography Open Database", "before_relaxation": {"space_group": "F-43m", "cell": {"a": 10.135}, "sites": [["Ga", "4a", 0, 0, 0], ["V", "16e", 0.3966, 0.3966, 0.3966], ["Se", "16e", 0.1363, 0.1363, 0.1363], ["Se", "16e", 0.6322, 0.6322, 0.6322]]}}, "measured": ["The calculation began from the structure of COD 1526225 (Haeuseler et al., International Journal of Inorganic Materials 3, 409, 2001)."], "notes_on_the_results": {"notes": ["Relaxed GaV₄Se₈: space group C2, 26 atoms in the primitive cell, 21.68 Å³ per atom, 5.33 g/cm³", "The crystal began in space group F-43m with 13 atoms in the primitive cell, and lost some of that symmetry.", "Neighbours: Ga has 4 Se (3 at 2.41 and 1 at 2.42 Å) [GaSe₄ tetrahedron, angles 105 to 112°]. V1 and V3 have 6 Se at 2.39 to 2.69 Å and 3 V at 3.18 to 3.48 Å [VSe₆ octahedron, uneven bonds, angles 78 to 98°]. V2 has 6 Se at 2.48 to 2.64 Å and 1 V at 3.25 Å [VSe₆ octahedron, angles 80 to 95°]. V4 has 6 Se at 2.36 to 2.72 Å and 2 V at 3.18 and 3.25 Å [VSe₆ octahedron, uneven bonds, angles 77 to 100°]. Se1, Se2, Se3 and Se5 have 1 Ga at 2.41 to 2.42 Å and 3 V at 2.62 to 2.72 Å. Se4, Se6, Se7 and Se8 have 3 V at 2.36 to 2.55 Å.", "Formation energy: −1.214 eV per atom, from α-Ga (space group Cmce), bcc V (space group Im-3m, ferromagnetic in the lowest state that our search found in r²SCAN0, unlike the real metal) and trigonal Se (space group P3_121).", "Magnetism: ferromagnetic, with a net moment of 7.00 μB per formula unit (μ₀M = 0.289 T). The moments within atomic spheres, whose radii are about 0.4 of each atom's shortest bond and so grow with it, are V3 1.71, V4 1.70, V1 1.85, V2 1.80, Se5 −0.06, Se3 −0.06, Se2 −0.07, Se1 −0.09, Se6 −0.13, Se8 −0.12, Se4 −0.17, Se7 −0.18 μB. r²SCAN's lowest order has no gap, so the orders were also searched in r²SCAN with a U, and its best with opposed spins was then relaxed in r²SCAN0 too. In r²SCAN0 that lies 6.6 meV per V above parallel spins. In r²SCAN itself, the best order with opposed spins lies 11.3 meV per V above parallel spins. The parallel state has little or no gap there.", "r²SCAN0 began from r²SCAN's result, and ran on a coarser k-mesh. r²SCAN makes this crystal a metal, unlike r²SCAN0, so it can't correct the energy for that mesh, which may leave it off by a few meV per atom.", "r²SCAN had relaxed the crystal to 20.42 Å³ per atom.", "Band gap (r²SCAN0): 1.60 eV, indirect, from Γ to a point near k = (0.4, 0, −0.4). Both edges belong to the majority spin. The least direct gap within one spin is 1.80 eV, at Γ. Here k is in the reciprocal axes of the conventional cell. On this structure r²SCAN has no gap."]}, "run_times": {"this_calculation": ["r²SCAN single point, 9 runs: from 13 s (13 atoms, 5×5×5 k-mesh, light settings) to 53 s (26 atoms, 16 k-points, spin-polarised) on 4 vCPUs (AMD EPYC), summing to 4.0 min.", "r²SCAN single point, 11 runs (spin-polarised): from 15 s (13 atoms, 432 k-points) to 5.2 min (26 atoms, 150 k-points) on 16 vCPUs, summing to 15 min.", "r²SCAN relaxation, 3 runs (spin-polarised): from 16 s (13 atoms, 6×6×6 k-mesh, 6 steps) to 95 s (26 atoms, 72 k-points, 10 steps) on 16 vCPUs (AMD EPYC), summing to 2.5 min.", "r²SCAN single point (13 atoms, 5×5×5 k-mesh, spin-polarised, light settings): 49 s on 4 vCPUs (AMD EPYC).", "r²SCAN+U single point, 3 runs (13 atoms, 4×4×4 k-mesh): from 7 s (light settings) to 2.2 min (spin-polarised) on 4 vCPUs (AMD EPYC), summing to 2.8 min.", "r²SCAN+U search for the lowest filling of the orbitals, 2 runs (spin-polarised, light settings): 27 s (26 atoms, 4 k-points) and 88 s (13 atoms, 2×2×2 k-mesh) on 4 vCPUs (AMD EPYC).", "r²SCAN+U single point, 12 runs (spin-polarised): from 21 s (13 atoms, 4×4×4 k-mesh, light settings) to 55 s (13 atoms, 4×4×4 k-mesh) on 4 vCPUs (AMD EPYC), summing to 7.7 min.", "r²SCAN+U single point, 2 runs (26 atoms, spin-polarised): 50 s (108 k-points) and 2.6 min (32 k-points, light settings) on 16 vCPUs (AMD EPYC).", "r²SCAN0 single point, 2 runs (13 atoms, 32 k-points, spin-polarised): 1.9 to 2.4 min each on 16 vCPUs (AMD EPYC).", "r²SCAN0 single point, 3 runs (26 atoms, 16 k-points, spin-polarised): 10 to 29 min each on 32 vCPUs, summing to 66 min.", "PBEsol+U single point, 11 runs (spin-polarised): from 7 s (13 atoms, 2×2×2 k-mesh) to 7.8 min (26 atoms, 4 k-points) on 4 vCPUs (AMD EPYC), summing to 16 min.", "PBEsol+U single point (26 atoms, 4 k-points, spin-polarised): 2.4 min on 16 vCPUs (Intel Xeon).", "PBEsol+U search for the lowest filling of the orbitals, 4 runs (spin-polarised, light settings): from 70 s (13 atoms, 2×2×2 k-mesh) to 20 min (26 atoms, 4 k-points) on 4 vCPUs (AMD EPYC), summing to 55 min.", "PBEsol+U single point, 15 runs (spin-polarised): from 6 s (13 atoms, 2×2×2 k-mesh) to 52 s (26 atoms, 4 k-points) on 4 vCPUs (AMD EPYC), summing to 7.0 min.", "r²SCAN0 single point, 4 runs (26 atoms, spin-polarised): from 2.2 min (16 k-points) to 8.2 min (30 k-points) on 32 vCPUs, summing to 17 min.", "PBEsol+U single point, with its SCF unconverged (26 atoms, 4 k-points, spin-polarised): 2.0 min on 4 vCPUs (AMD EPYC).", "r²SCAN0 relaxation (26 atoms, 16 k-points, spin-polarised, 20 steps): 7.9 h on 32 vCPUs (AMD EPYC).", "r²SCAN0 relaxation (13 atoms, 32 k-points, spin-polarised, 6 steps): 16 min on 16 vCPUs (Intel Xeon).", "r²SCAN0 relaxation, 2 runs (26 atoms, 16 k-points, spin-polarised, 6 steps): 7.5 to 10 min each on 32 vCPUs (AMD EPYC).", "r²SCAN single point with band energies, 3 runs (26 atoms, 150 k-points, spin-polarised): from 2.7 min (bands at 18 k-points) to 8.7 min (bands at 151 k-points) on 16 vCPUs (Intel Xeon), summing to 15 min.", "r²SCAN0 single point with band energies (26 atoms, 30 k-points, bands at 2 k-points, spin-polarised): 8.0 min on 32 vCPUs (AMD EPYC).", "Together these used 332 vCPU-hours."]}}